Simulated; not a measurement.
{"series": "Adsorption of NH3 on wurtzite ZnO(10-10), beyond DFT", "what_changes": "how the surface is ended", "about": "These values are gathered from the members' own records, and the series may have further members that aren't given here. A pair of members is compared in the methods that have both. The methods disagree on it if two put it in opposite orders, each by more than any stated margin, and it's otherwise too close to tell if one is within that margin. Signs are counted likewise. A percentage is null where the mean size is within the margin. Agreement between methods doesn't show that they're right.", "quantities": [{"quantity": "adsorption energy, in eV", "methods_and_checks": ["Plane-wave PAW DFT, with one adsorbate in a periodic slab's cell. A learned potential proposed the poses, r²SCAN+rVV10 relaxed the best, and the other functionals took its lowest structure, which they relaxed again on metals and left as it was elsewhere, so another form may be lower in them. Each value is for the lowest structure found in which the adsorbate stays whole, counted from the clean slab and the free adsorbate, and is negative for binding. A member that reacted in every start, or in effect in its lowest structure, is missing. Reactions weren't searched for and no barrier was calculated, so a member with no remark on a lower product may be only metastable too. Members can also differ in their cell, as each one's coverage shows, and unlike surfaces in their slab's thickness and in how fully they're ended. The methods beyond DFT are single points on r²SCAN+rVV10's structures. The RPA takes the whole slab and PBEsol's orbitals, and rSE adds renormalised single excitations. A CCSD(T)-corrected value is RPA+rSE's on the slab, or failing that r²SCAN+rVV10's, plus CCSD(T)'s difference from it on a capped cluster."], "members": [{"member": "bare wurtzite ZnO(10-10)", "note": "0.7 per nm²; N bonded to the surface's Zn at 2.04 Å, hydrogen-bonded; in RPA+rSE its class passed our check against measurements", "RPA+rSE": -1.37, "RPA": -1.28, "r²SCAN+rVV10": -1.46, "rev-vdW-DF2": -1.35, "RPBE-D3": -1.39, "HSE06-D3": -1.4, "ωB97M-V": -1.41}, {"member": "fluorinated wurtzite ZnO(10-10), with 11.9 F per nm²", "note": "0.7 per nm²; N bonded to the surface's Zn at 2.01 Å, hydrogen-bonded, with 1 Zn–O bond of the slab opened; counted from a metastable form of the clean slab; in r²SCAN+rVV10 its class is unchecked against measurements; in RPA+rSE its class is unchecked against measurements", "RPA+rSE": -1.24, "RPA": -1.22, "r²SCAN+rVV10": -1.34, "rev-vdW-DF2": -1.3, "RPBE-D3": -1.29, "HSE06-D3": -1.3, "ωB97M-V": -1.34}, {"member": "hydroxylated wurtzite ZnO(10-10), with 3.0 terminal OH, 3.0 bridging OH and 3.0 H₂O per nm²", "note": "0.7 per nm²; hydrogen-bonded; in r²SCAN+rVV10 its class is unchecked against measurements; in RPA+rSE its class is unchecked against measurements", "RPA+rSE": -0.48, "RPA": -0.38, "r²SCAN+rVV10": -0.57, "rev-vdW-DF2": -0.52, "RPBE-D3": -0.48, "HSE06-D3": -0.56, "ωB97M-V": -0.46}], "agreement": {"margin": 0.05, "all methods": {"on_each_member's_sign": {"agree": 3, "disagree": 0}, "on_each_pair's_order": {"agree": 2, "disagree": 0, "too_close_to_tell": 1}}, "RPA against RPA+rSE": {"on_each_member's_sign": {"agree": 3, "disagree": 0}, "on_each_pair's_order": {"agree": 3, "disagree": 0}, "mean_difference": 0.07, "mean_absolute_difference_as_percent_of_the_mean_size": 6.8, "mean_absolute_difference_in_changes_between_members_as_percent_of_their_mean_size": 9.0}, "r²SCAN+rVV10 against RPA+rSE": {"on_each_member's_sign": {"agree": 3, "disagree": 0}, "on_each_pair's_order": {"agree": 3, "disagree": 0}, "mean_difference": -0.0933, "mean_absolute_difference_as_percent_of_the_mean_size": 9.1, "mean_absolute_difference_in_changes_between_members_as_percent_of_their_mean_size": 1.1}, "rev-vdW-DF2 against RPA+rSE": {"on_each_member's_sign": {"agree": 3, "disagree": 0}, "on_each_pair's_order": {"agree": 2, "disagree": 0, "too_close_to_tell": 1}, "mean_difference": -0.0267, "mean_absolute_difference_as_percent_of_the_mean_size": 3.9, "mean_absolute_difference_in_changes_between_members_as_percent_of_their_mean_size": 9.0}, "RPBE-D3 against RPA+rSE": {"on_each_member's_sign": {"agree": 3, "disagree": 0}, "on_each_pair's_order": {"agree": 3, "disagree": 0}, "mean_difference": -0.0233, "mean_absolute_difference_as_percent_of_the_mean_size": 2.3, "mean_absolute_difference_in_changes_between_members_as_percent_of_their_mean_size": 5.6}, "HSE06-D3 against RPA+rSE": {"on_each_member's_sign": {"agree": 3, "disagree": 0}, "on_each_pair's_order": {"agree": 3, "disagree": 0}, "mean_difference": -0.0567, "mean_absolute_difference_as_percent_of_the_mean_size": 5.5, "mean_absolute_difference_in_changes_between_members_as_percent_of_their_mean_size": 5.6}, "ωB97M-V against RPA+rSE": {"on_each_member's_sign": {"agree": 3, "disagree": 0}, "on_each_pair's_order": {"agree": 3, "disagree": 0}, "mean_difference": -0.04, "mean_absolute_difference_as_percent_of_the_mean_size": 5.2, "mean_absolute_difference_in_changes_between_members_as_percent_of_their_mean_size": 13.5}}}]}